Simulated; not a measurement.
{"formula": "CaSnO3", "space_group": "R-3", "property": "point defect", "of": {"defect": "interstitial Sn"}, "method": {"name": "DD-RSH-CAM supercell at one k-point, with the atoms held where r²SCAN left them after a search in PBEsol, and corrected for its size", "program": "VASP 6.6.1, with our DFT code for the band gap and the permittivities, and pydefect 0.10.1 for the correction", "known_error": "This sort of defect wasn't checked systematically, but donors' levels deeper than 0.1 eV were 0.4 eV from measured ones on average, and anion vacancies' 0.2 eV."}, "notes": ["Only its likeliest places were calculated, so a lower one may have been missed. Only the nearest neighbours are listed, so longer bonds may be left out.", "In our tests on nine oxides of Zn, Cd or main-group metals, DD-RSH-CAM's gap was always wider than the measured one, by 0.7 eV on average. So this gap may be too wide, and levels may lie nearer one edge or both than is given.", "The remaining notes are on the crystal's structure and ground state.", "A real form can lie above another if it is made at high pressure or temperature. DFT can also misrank two forms, as r²SCAN puts rutile above anatase, and hcp Co above bcc.", "The gap in r²SCAN is typically 20 to 30% too narrow, by our tests."], "caution": "Some of these results are doubtful; see the notes after them.", "values": {"host_band_gap_eV": 6.32, "stable_charges": [4, 2, 0], "further_charges_may_be_stable": true, "transition_levels": [{"charges": "+4/+2", "above_valence_band_eV": 4.12, "below_conduction_band_eV": 2.2}, {"charges": "+2/0", "above_valence_band_eV": 4.84, "below_conduction_band_eV": 1.48}]}, "structure": {"cell": {"a": 5.502, "c": 15.3}, "sites": [["Ca", "6c", 0, 0, 0.1376], ["Sn", "6c", 0, 0, 0.3456], ["O", "18f", 0.0195, 0.3885, 0.924]], "relaxed_in": "r²SCAN", "starting_structure": "a measured one from the Crystallography Open Database"}, "ground_state": {"method": "r²SCAN", "program": "our DFT code", "energy_above_hull_meV_per_atom": 13, "magnetic_order": "none"}, "notes_on_the_results": {"notes": ["Charges from +4 to 0 were calculated, in a supercell of 60 atoms whose images lie 9.8 Å apart. There, at one mean-value k-point, away from Γ, VASP relaxed 19 defect structures with PBEsol, and then, with r²SCAN, the best at each charge that the defect held. A relaxation stops, often at its first step in the second functional, once it is predicted to gain under 4 meV more in the first or 8 meV in the second, and that gain is counted. One that runs out of steps may have up to 50 meV left. The size correction (after Kumagai and Oba) uses a static permittivity of 10.1.", "VASP then ran DD-RSH-CAM on five of the defect's structures and on the perfect cell, with the atoms held. Those are the states that were stable in r²SCAN or might become so, and the hybrid hasn't tested any other charge. The valence-band top is the perfect cell's highest level, moved by r²SCAN's step from its k-point to the true top, and the gap of 6.3 eV is DD-RSH-CAM's by our DFT code. These values leave out spin–orbit coupling, which hardly changes the ground state's gap. DD-RSH-CAM's share of exact exchange falls from 100% at short range to 28% at long range, which is the inverse of the crystal's electronic permittivity, and is half way between at 0.3 Å.", "As the Fermi level rises through the gap, the defect's charge goes from +4 to +2, then 0. (+4/+2) lies 4.12 eV above the valence-band top and 2.20 eV below the conduction-band bottom. It takes more than one electron at once (negative U), and there the charge +3 lies 0.38 eV higher. (+2/0) lies 4.84 eV above the valence-band top and 1.48 eV below the conduction-band bottom. It takes more than one electron at once (negative U), and there the charge +1 lies 0.47 eV higher. No negative state was found to be stable in the gap.", "Counting from the valence-band top, the study from r²SCAN's energies, in HSE06's gap of 4.8 eV, has (+4/+2) at 2.86 eV; (+2/0) at 3.81 eV. That puts (+4/+2) 1.93 eV and (+2/0) 0.99 eV below HSE06's conduction-band bottom.", "At a charge of +2, it has 6 O at 2.34 to 2.39 Å and 2 Sn at 2.77 Å. At a charge of 0, it has 5 O at 2.26 to 2.73 Å and 1 Sn at 2.57 Å, and one Sn atom has moved 0.7 Å away from it. At a charge of +4, it has 6 O at 2.08 Å.", "At a charge of +1, DD-RSH-CAM leaves a force of 1.0 eV/Å, net of any in the perfect cell, on an atom of a localised state that misses being stable by 0.47 eV, so that state might gain up to some tenths of an eV by relaxing.", "No run was made at a negative charge, since the search stops where PBEsol shows no level of the defect's own for more electrons, so such a state isn't ruled out.", "The remaining notes are on the crystal's structure and ground state.", "The crystal lies 13 meV per atom above another structure of this formula, a measured one (COD 9015404) in space group Pnma."]}, "run_times": {"this_property": ["Our DFT code, r²SCAN DFPT permittivity and Born charges with their ground state (10 atoms, 4×4×4 k-mesh, further k-points of its own for the field's response): 8 s on 16 vCPUs (AMD EPYC).", "Our DFT code, RPA@r²SCAN dielectric matrix at one q-point with its ground state (10 atoms, 4 k-points, 1,200 empty bands, 150 eV screening cutoff): 9 s on 16 vCPUs (AMD EPYC).", "Our DFT code, DD-RSH-CAM single point (10 atoms, 50 k-points): 20 s on 16 vCPUs (AMD EPYC).", "Our DFT code, DD-RSH-CAM's screened stand-in single point with band energies (10 atoms, 50 k-points, bands at 2 k-points): 29 s on 16 vCPUs (AMD EPYC).", "Our DFT code, HSE06 single point with band energies (10 atoms, 50 k-points, bands at 2 k-points): 24 s on 16 vCPUs (AMD EPYC).", "Our DFT code, r²SCAN single point with band energies (10 atoms, 196 k-points, bands at 4 k-points): 8 s on 4 vCPUs (AMD EPYC).", "Our DFT code, r²SCAN DFPT Γ-point phonons, permittivity and Born charges with their ground state (10 atoms, 4×4×4 k-mesh, further k-points of its own for the field's response): 13 s on 16 vCPUs (AMD EPYC).", "pydefect, finite-size charge corrections, 23 runs: 1 to 3 s each on 4 vCPUs (AMD EPYC), summing to 48 s.", "Its runs, timed or not, include those on the perfect crystal, and the semilocal search for the defect's structures."]}}